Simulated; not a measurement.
{"formula": "GaSnI2Cl", "space_group": "Cmcm", "property": "refractive index and optical absorption", "method": {"name": "r²SCAN+rVV10 by independent particles, moved to HSE06's gap, without excitons, local fields, phonons or spin–orbit coupling", "program": "dft", "known_error": "In our tests on 54 crystals with direct gaps over 1.2 eV, it missed the refractive index measured below the gap by 3% on average, while Abbe numbers were about a quarter too high, and absorption near the edge was often only half the measured."}, "notes": ["Local fields would lower the index and the absorption most for light polarised perpendicular to its layers. In our tests on four layered semiconductors, that index less the one within the layers was 0.2 to 0.6 too high, so a large birefringence may be half the real one, and a small one many times too small or of the wrong sign. If p, d or f levels of I form a band edge, spin–orbit coupling mixes them, which can brighten a weak or forbidden transition, though not one that parity forbids, and can shrink the spread between polarisations.", "The onsets share the error of HSE06's gap. In our tests on 31 oxides and halides of Zn, Cd, Ga, In, Ge, Sn or Sb, HSE06's gap was nearly always narrower than the measured one, by 0.55 eV on average.", "If this is a halide perovskite, its gap with the coupling is far too narrow: in our tests by 0.5 eV with germanium, and in static cubic cells by 1.1 to 2.1 with tin and 1.5 with lead.", "Coordinates of k are in the reciprocal axes of the conventional cell.", "The remaining notes are on the crystal's structure and ground state.", "The gap of a halide in r²SCAN+rVV10 is typically 25 to 35% too narrow, by our tests.", "With spin–orbit coupling a gap in r²SCAN+rVV10 is usually too narrow, so it needn't be nearer the real one than the gap without."], "caution": "Some of these results are doubtful; see the notes after them.", "values": {"refractive_index_at_long_wavelengths": 2.61, "electronic_permittivity": 6.8, "refractive_index_at_589_nm": 2.91, "refractive_index_at_589_nm_by_polarisation": {"along a": 3.08, "along b": 2.98, "along c": 2.65}, "birefringence_at_long_wavelengths": 0.273, "birefringence_at_589_nm": 0.423, "abbe_number": null, "onset_of_direct_absorption_at_1_per_μm_eV": 2.6, "onset_above_band_gap_eV": 0.26, "onset_of_direct_absorption_at_10_per_μm_eV": 3.01, "direct_absorption_at_589_nm_per_μm": 0, "efficiency_of_an_ideal_solar_cell_0.5_μm_thick_by_direct_absorption_percent": 9.1}, "structure": {"cell": {"a": 4.466, "b": 14.562, "c": 10.443}, "sites": [["Ga", "4c", 0, 0.2838, 0.25], ["Sn", "4a", 0, 0, 0], ["I", "8f", 0, 0.3539, 0.5608], ["Cl", "4c", 0, 0.9189, 0.25]], "relaxed_in": "r²SCAN+rVV10", "starting_structure": "a calculated one from the Alexandria database"}, "ground_state": {"method": "r²SCAN+rVV10", "program": "dft", "energy_above_hull_meV_per_atom": 95, "magnetic_order": "none"}, "notes_on_the_results": {"notes": ["Every transition is moved up by 0.41 eV, which makes the least direct gap 2.51 eV, as in HSE06. The band gap in HSE06 is 2.34 eV, and without phonons nothing is absorbed between the two.", "The transition across r²SCAN+rVV10's least direct gap, at the zone-boundary point k = (0, 1, 0), is forbidden or nearly so: its Kane energy 2|p|²/m is under 0.01 eV. The first transition at that point whose mean Kane energy is 1 eV or more lies 0.05 eV higher.", "Some polarisation reaches 1 per μm at 2.56 eV, and at 2.88 eV all of them do, a spread of 0.32 eV. By axis, it is first reached at 2.88 eV along a, 2.56 eV along b and 2.79 eV along c.", "Up to 10 eV, the mean ε₂, smoothed by 0.1 eV, has a peak of 11 at 4.3 eV.", "The mean index rises by 0.3583 from 656 to 486 nm, for an Abbe number of 5.3, which doesn't count, since the crystal absorbs at or near those wavelengths.", "Sunlight (AM1.5G) offers 8.3 mA/cm² above the band gap of 2.34 eV, of which a film 500 nm thick on a mirror, with no reflection at its front, absorbs 4.9 by direct transitions. With only the radiative loss of a perfect absorber with that gap, a film's efficiency would be 9.1%.", "Spin–orbit coupling, which is left out, narrows the least direct gap by 0.27 eV, and may move the onsets by as much."]}, "run_times": {"this_property": ["HSE06 single point with band energies (10 atoms, 45 k-points, bands at 7 k-points): 24 s on 16 vCPUs (Intel Xeon).", "r²SCAN+rVV10 single point with independent-particle optics (10 atoms, 81 k-points, 127 bands, k·p interpolation between the k-points): 1.7 min on 4 vCPUs (Intel Xeon).", "r²SCAN+rVV10 single point with independent-particle optics (10 atoms, 81 k-points, 1 k-point for the optics, 21 empty bands): 51 s on 4 vCPUs (Intel Xeon).", "Together these used 17 vCPU-minutes."]}}